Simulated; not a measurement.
{"formula": "Mg6TiO8", "space_group": "Fm-3m", "property": "point defect", "of": {"defect": "F on O's site", "site": ["O", "24e", 0.2319, 0, 0]}, "method": {"name": "HSE06 supercell at one k-point, with the atoms held where r²SCAN left them after a search in PBEsol, and corrected for its size", "program": "VASP 6.6.1, with our DFT code for the band gap and the permittivities, and pydefect 0.10.1 for the correction", "known_error": "Twenty donors' levels were 0.13 eV from measured ones on average, but the eight deeper than 0.1 eV were 0.3 off and the worst 1.2."}, "notes": ["Only the nearest neighbours are listed, so longer bonds may be left out.", "In such a compound of Ti, HSE06's gap may be too wide as well as too narrow, and the levels' depths err with it.", "The remaining notes are on the crystal's structure and ground state.", "In a wide-gap oxide of Ti, V, Nb, Ta, Mo or W, the gap in r²SCAN is typically 0 to 15% below the measured edge of absorption, by our tests."], "caution": "Some of these results are doubtful; see the notes after them.", "values": {"host_band_gap_eV": 5.47, "stable_charges": [1, 0], "transition_levels": [{"charges": "+1/0", "above_valence_band_eV": 4.37, "below_conduction_band_eV": 1.1}]}, "structure": {"cell": {"a": 8.427}, "sites": [["Mg", "24d", 0, 0.25, 0.25], ["Ti", "4a", 0, 0, 0], ["O", "8c", 0.25, 0.25, 0.25], ["O", "24e", 0.2319, 0, 0]], "relaxed_in": "r²SCAN", "starting_structure": "a calculated one, made by putting other elements into a structure from the Materials Project or the Crystallography Open Database and relaxing it with the learned potential PET-OMat"}, "ground_state": {"method": "r²SCAN", "program": "our DFT code", "energy_above_hull_meV_per_atom": 32, "magnetic_order": "none"}, "notes_on_the_results": {"notes": ["Charges from +1 to −1 were calculated, in a supercell of 90 atoms whose images lie 10.3 Å apart. There, at one mean-value k-point, away from Γ, VASP relaxed nine defect structures with PBEsol, and then, with r²SCAN, the best at each charge that the defect held. A relaxation stops, often at its first step in the second functional, once it is predicted to gain under 4 meV more in the first or 8 meV in the second, and that gain is counted. One that runs out of steps may have up to 50 meV left. The size correction (after Kumagai and Oba) uses a static permittivity of 11.9. Of two sites it is on the one that is lowest at a charge of +1, by 0.52 eV in PBEsol. Its other charges were started only there, and on another site its levels may differ.", "VASP then ran HSE06 on two of the defect's structures and on the perfect cell, with the atoms held. Those are the states that were stable in r²SCAN or might become so, and the hybrid hasn't tested any other charge. The valence-band top is the perfect cell's highest level, moved by r²SCAN's step from its k-point to the true top, and the gap of 5.5 eV is HSE06's by our DFT code.", "As the Fermi level rises through the gap, the defect's charge goes from +1 to 0. (+1/0) lies 4.37 eV above the valence-band top and 1.10 eV below the conduction-band bottom. No negative state was found to be stable in the gap.", "Counting from the valence-band top, the study from r²SCAN's energies, in the same gap, has (+1/0) at 4.65 eV.", "At a charge of +1, it has 4 Mg at 2.20 Å and 1 Ti at 2.21 Å, where O had 1 Ti at 1.95 Å and 4 Mg at 2.11 Å. At a charge of 0, with one unpaired electron and 92% of the atoms' spin on one Ti, it has 1 Ti at 2.18 Å and 4 Mg at 2.21 Å, where O had 1 Ti at 1.95 Å and 4 Mg at 2.11 Å.", "At a charge of −1 the extra electrons spread widely from each of the search's usual starting structures that settled in PBEsol, whose conduction band lies too low. A DX centre isn't ruled out."]}, "run_times": {"this_property": ["Our DFT code, r²SCAN single point (15 atoms, 4×4×4 k-mesh): 7 s on 4 vCPUs (AMD EPYC).", "Our DFT code, HSE06 single point with band energies (15 atoms, 4×4×4 k-mesh, bands at 1 k-point): 16 s on 16 vCPUs (AMD EPYC).", "Our DFT code, r²SCAN single point with band energies (15 atoms, 5×5×5 k-mesh, bands at 4 k-points): 6 s on 4 vCPUs (AMD EPYC).", "Our DFT code, r²SCAN DFPT Γ-point phonons, permittivity and Born charges with their ground state (15 atoms, 4×4×4 k-mesh, further k-points of its own for the field's response): 20 s on 16 vCPUs (AMD EPYC).", "pydefect, finite-size charge corrections, 9 runs: 1 to 3 s each on 4 vCPUs, summing to 20 s.", "Its runs, timed or not, include those on the perfect crystal, and the semilocal search for the defect's structures."]}}